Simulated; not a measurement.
{"formula": "LaGaIrO6", "space_group": "P-31c", "property": "orbital make-up of the electronic states", "method": {"name": "r²SCAN, with Löwdin's projections of the states", "program": "our DFT code", "known_error": "In our tests on 61 crystals, our DFT code and VASP agreed within 0.05 eV on a centre and 1 point on a share nine times in ten, but another choice of orbitals often changes a share by 10 to 60% of itself, and typically moves a centre by 0.1 eV, or by 0.3 for an early metal's d and 0.7 for a metal's p."}, "notes": ["Our DFT code projects the states on free atoms' orbitals, made orthogonal by Löwdin's method, and our own script averages over energy, so counts and shares are approximate.", "A shell's centre is the mean energy of the middle 80% of its filled states, over all its element's atoms, and its marks are the means around their 10% and 90% points. Its count includes its share of the bonds, so a formally empty shell has one too.", "What a shell has below the lowest energy that is counted, as in the 2s bands of N, O and F, is left out, so its count can be short.", "Energies are from the valence-band top, and states are counted down to −12 eV, or −17 for Ga 4s. A shell may have gaps between its marks, so its centre is a mean and needn't be a level. Weight in a distant band can pull a mark far out, and the centre too.", "The shares of the highest filled and the lowest empty state are means over any states that are degenerate with them. Those within 0.3 eV can differ, since a flatter band nearby can outweigh that state.", "The rest of the states lies in shells that aren't named, such as most elements' outer s, or in no orbital, as between the atoms. Most metals' empty p shells aren't projected on, so their neighbours' counts and shares take in part of that weight.", "The d shell of La is wide enough to take in part of the neighbours' states, so its weight in the filled states can be too high.", "The f shell of La is empty in the free atom, so its count is mixed in from other states, and its weight in the filled states depends much on the projection.", "These states are calculated without spin–orbit coupling, which would split Ir 5d.", "The remaining notes are on the crystal's structure and ground state.", "The magnetic orders were compared without spin–orbit coupling, which is strong on Ir, and can change which is lowest.", "r²SCAN can choose the wrong magnetic order, or give one to a crystal that really has none."], "caution": "The crystal's structure or ground state is in some doubt; see the notes after the results.", "structure": {"cell": {"a": 5.153, "c": 10.382}, "sites": [["La", "2b", 0, 0, 0], ["Ga", "2c", "1/3", "2/3", 0.25], ["Ir", "2d", "2/3", "1/3", 0.25], ["O", "12i", 0.0078, 0.3747, 0.6465]], "relaxed_in": "r²SCAN", "starting_structure": "a calculated one from the Alexandria database"}, "values": {"filled_shells": {"La 5d": {"electrons_per_atom": 1.0, "centre_eV": -3.34, "lower_mark_eV": -6.3, "upper_mark_eV": -1.1}, "La 4f": {"electrons_per_atom": 0.2, "centre_eV": -2.21, "lower_mark_eV": -5.1, "upper_mark_eV": -0.6}, "Ga 4s": {"electrons_per_atom": 0.5, "centre_eV": -5.8, "lower_mark_eV": -7.2, "upper_mark_eV": -2.9}, "Ga 4p": {"electrons_per_atom": 0.7, "centre_eV": -4.23, "lower_mark_eV": -6.5, "upper_mark_eV": -1.8}, "Ir 5d": {"electrons_per_atom": 6.0, "centre_eV": -4.86, "lower_mark_eV": -6.8, "upper_mark_eV": -0.4}, "O 2p": {"electrons_per_atom": 4.8, "centre_eV": -2.93, "lower_mark_eV": -6.1, "upper_mark_eV": -1.0}}, "shares_within_0.3_eV_of_the_valence_band_top_percent": {"O 2p": 60, "Ir 5d": 34, "La 5d": 2, "La 4f": 1, "Ga 4p": 1, "the rest": 2}, "shares_within_0.3_eV_of_the_conduction_band_bottom_percent": {"Ir 5d": 50, "O 2p": 42, "La 5d": 3, "Ga 4s": 1, "La 4f": 1, "Ga 4p": 1, "the rest": 2}, "shares_of_the_highest_filled_state_percent": {"O 2p": 64, "Ir 5d": 32, "La 5d": 1, "La 4f": 1, "the rest": 2}, "shares_of_the_lowest_empty_state_percent": {"Ir 5d": 52, "O 2p": 38, "La 5d": 4, "Ga 4s": 2, "Ga 4p": 1, "the rest": 2}}, "ground_state": {"method": "r²SCAN", "program": "our DFT code", "energy_above_hull_meV_per_atom": 11, "magnetic_order": "antiferromagnetic", "kind_of_order_is_decided_in_this_method": false}, "notes_on_the_results": {"notes": ["The remaining notes are on the crystal's structure and ground state.", "The magnetic order is undecided, since the states that were compared may fill their orbitals differently.", "Without a U, the gap in r²SCAN of a compound with moments on an open d shell can be several times too narrow."]}, "run_times": {"this_property": ["Our DFT code, r²SCAN single point with density of states (36 atoms, 72 k-points, 462-point k-mesh for the density of states, spin-polarised): 2.1 min on 16 vCPUs (AMD EPYC)."]}}